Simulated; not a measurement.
{"formula": "CsMnICl6", "space_group": "C2", "property": "effective masses", "method": {"name": "r²SCAN+U+rVV10 without spin–orbit coupling or phonons, as the bare bands' conductivity masses, averaged over each edge's carriers at 300 K", "program": "The DFT code and BoltzTraP2 26.3.1"}, "notes": ["A carrier's mass is the harmonic mean over directions.", "The distance to the next band is the least at one k-point, among the states within 0.1 eV of the edge.", "A density-of-states mass is that of one band with both spins which would hold as many carriers.", "Spin–orbit coupling on its heavy atoms can change the masses markedly.", "The moments are held in their order, which a real crystal may have lost at 300 K. Another order, even of nearly the same energy, can halve or double a heavy mass.", "These masses can depend strongly on the U, and with the same U two codes differed by a quarter in one of our tests. Real carriers in such a crystal may hop as small polarons, which are left out.", "Coordinates of k are in the reciprocal axes of the conventional cell.", "The remaining notes are on the crystal's structure and ground state.", "In our tests on five chlorides and bromides, the gap in r²SCAN with a U was up to 1.5 eV too narrow.", "r²SCAN+U+rVV10 can choose the wrong magnetic order, or give one to a crystal that really has none."], "caution": "Some of these results are doubtful; see the notes after them.", "values": {"electron_mass_mₑ": 8.0, "electron_masses_by_direction_mₑ": {"along b": 3.9, "at 2° from the normal to the bc plane": 10, "at 2° from c": 50}, "electron_density_of_states_mass_mₑ": 9.1, "effective_density_of_conduction_states_at_300_K_per_cm3": 6.9e+20, "conduction_bottom_at": "zone-boundary point k = (0.5, 0.5, −0.5)", "distance_to_the_next_conduction_band_of_its_spin_eV": 0.77, "distance_to_the_conduction_bottom_of_the_other_spin_eV": 1.92, "hole_mass_mₑ": 2.9, "hole_masses_by_direction_mₑ": {"along a": 1.1, "along b": 14, "normal to the ab plane": 39}, "hole_density_of_states_mass_mₑ": 6.8, "effective_density_of_valence_states_at_300_K_per_cm3": 4.5e+20, "valence_top_at": "zone-boundary point k = (0.5, 0.5, −0.5)", "distance_to_the_next_valence_band_of_its_spin_eV": 0.13, "distance_to_the_valence_top_of_the_other_spin_eV": 0.05}, "structure": {"cell": {"a": 8.481, "b": 9.692, "c": 7.094, "beta": 104.05}, "sites": [["Cs", "2a", 0, 0, 0], ["Mn", "2b", 0, 0.618, 0.5], ["I", "2b", 0, 0.1719, 0.5], ["Cl", "4c", 0.1272, 0.4496, 0.7061], ["Cl", "4c", 0.1482, 0.7792, 0.6979], ["Cl", "4c", 0.2255, 0.6236, 0.2756]], "relaxed_in": "r²SCAN+U+rVV10 (U = 1.7 eV on Mn)", "starting_structure": "a calculated one from the Alexandria database"}, "ground_state": {"method": "r²SCAN+U+rVV10", "program": "dft", "energy_above_hull_meV_per_atom": 140, "magnetic_order": "ferromagnetic", "kind_of_order_is_decided_in_this_method": false}, "notes_on_the_results": {"notes": ["The gap of these bands, 0.67 eV, is well under HSE06's, 1.39, but HSE06 can overstate the gaps of such compounds, so either may be the nearer.", "The remaining notes are on the crystal's structure and ground state.", "The crystal's relaxation moved far from the starting structure.", "The magnetic order is undecided, since the lowest states are too close to rank with confidence."], "on_the_method": {"known_error": "We have no test on magnets or on bands as narrow as its electrons', whose masses depend strongly on the functional and the U, and whose real carriers often hop as small polarons."}}, "run_times": {"this_property": ["r²SCAN+U+rVV10 single point with band energies, 5 runs (9 atoms, 144 k-points, spin-polarised): from 36 s (bands at 56 k-points) to 79 s (bands at 320 k-points) on 16 vCPUs (Intel Xeon), summing to 4.5 min.", "BoltzTraP2, band interpolation and Boltzmann transport (9 atoms, 6 bands, 571 irreducible k-points): 6 s on 4 vCPUs (Intel Xeon).", "Together these used 73 vCPU-minutes."]}}